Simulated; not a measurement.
{"formula": "Co2Ni3Pd", "space_group": "R-3m", "property": "orbital make-up of the electronic states", "method": {"name": "r²SCAN, with Löwdin's projections of the states", "program": "our DFT code", "known_error": "In our tests on 61 crystals, our DFT code and VASP agreed within 0.05 eV on a centre and 1 point on a share nine times in ten, but another choice of orbitals often changes a share by 10 to 60% of itself, and typically moves a centre by 0.1 eV, or by 0.3 for an early metal's d and 0.7 for a metal's p."}, "notes": ["Our DFT code projects the states on free atoms' orbitals, made orthogonal by Löwdin's method, and our own script averages over energy, so counts and shares are approximate.", "A shell's centre is the mean energy of the middle 80% of its filled states, over all its element's atoms, and its marks are the means around their 10% and 90% points. Its count includes its share of the bonds, so a formally empty shell has one too.", "Energies are from the Fermi level, and states are counted down to −12 eV. A shell may have gaps between its marks, so its centre is a mean and needn't be a level. Weight in a distant band can pull a mark far out, and the centre too.", "Densities of states are of both spins, and are converged to about 5%, except beside narrow peaks and in dips. Those at the Fermi level are averaged over about 0.1 eV, so beside a steep edge they take in its tail.", "The rest of the states lies in shells that aren't named, such as most elements' outer s, or in no orbital, as between the atoms. Most metals' empty p shells aren't projected on, so their neighbours' counts and shares take in part of that weight.", "The remaining notes are on the crystal's structure and ground state.", "r²SCAN puts the magnetic metals Cr, Fe and Co too low in energy beside many of their compounds, so one that has been made can seem unstable, most of all where that element is among its competing phases.", "r²SCAN can give a metal moments that are too large, or that the real one lacks, and can choose the wrong order."], "structure": {"cell": {"a": 5.038, "c": 18.751}, "sites": [["Co", "3a", 0, 0, 0], ["Co", "9e", 0.5, 0, 0], ["Ni", "18h", 0.1642, 0.8358, 0.5591], ["Pd", "6c", 0, 0, 0.2199]], "relaxed_in": "r²SCAN", "starting_structure": "a calculated one from the Alexandria database"}, "values": {"filled_shells": {"Co 3d": {"electrons_per_atom": 7.7, "centre_eV": -2.99, "lower_mark_eV": -5.1, "upper_mark_eV": -0.9}, "Ni 3d": {"electrons_per_atom": 8.8, "centre_eV": -2.26, "lower_mark_eV": -4.4, "upper_mark_eV": -0.8}, "Pd 4d": {"electrons_per_atom": 9.3, "centre_eV": -3.91, "lower_mark_eV": -5.7, "upper_mark_eV": -1.3}}, "states_at_the_fermi_level_per_eV_per_atom": 0.95, "mean_states_per_eV_per_atom_in_ranges_from_the_fermi_level": {"−1.5 to 0 eV": 1.41, "−0.3 to 0 eV": 0.87, "0 to 0.3 eV": 1.18, "0 to 1.5 eV": 0.87}, "shares_at_the_fermi_level_percent": {"Ni 3d": 49, "Co 3d": 34, "Pd 4d": 6, "the rest": 11}, "states_at_the_fermi_level_per_eV_per_atom_of_its_element": {"Co 3d": 0.98, "Ni 3d": 0.93, "Pd 4d": 0.36}}, "ground_state": {"method": "r²SCAN", "program": "our DFT code", "energy_above_hull_meV_per_atom": 63, "magnetic_order": "ferromagnetic"}, "notes_on_the_results": {"notes": ["Within 1.5 eV of the Fermi level the density of states, per eV and atom and averaged over about 0.1 eV, is highest (2.90) at −1.40 eV. Within 1.5 eV of the Fermi level it is lowest (0.33) at the upper end of that range."]}, "run_times": {"this_property": ["Our DFT code, r²SCAN single point with density of states (12 atoms, 9×9×9 k-mesh, 16×16×16 k-mesh for the density of states, spin-polarised): 64 s on 16 vCPUs (AMD EPYC)."]}}